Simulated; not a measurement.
{"formula": "EuF2", "space_group": "Fm-3m", "property": "the elastic constants, and the bulk, shear and Young's moduli", "method": {"name": "small strains, starting from the crystal as relaxed in r²SCAN+rVV10", "program": "our DFT code", "run_in": "r²SCAN+rVV10", "as_run": ["Our DFT code strained the relaxed crystal, in r²SCAN+rVV10."], "in_general": "The cell is strained slightly along each independent direction, its atoms are relaxed, and the elastic constants are read from the stresses, in the ground state's own method and magnetic order. The moduli are Hill's means for a dense polycrystal at 0 K. They say how a perfect crystal gives at first, and nothing of when it yields or breaks. Our DFT code, VASP or ABINIT gives the forces and stresses, and our own scripts fit the constants to them. Outside our DFT code they also relax the atoms, and they correct VASP's stress for its cutoff.", "caveats": ["The ground state's runs didn't search the filling of the open d or f shell, so a state of lower energy, perhaps with a gap, may have been missed."]}, "notes": ["Our DFT code strained the relaxed crystal, in r²SCAN+rVV10."], "values": {"bulk_modulus_in_GPa": 81, "shear_modulus_in_GPa": 33, "Young's_modulus_in_GPa": 88}, "structure": {"cell": {"a": 5.775}, "sites": [["Eu", "4a", 0, 0, 0], ["F", "8c", 0.25, 0.25, 0.25]], "relaxed_in": "r²SCAN+rVV10", "starting_structure": "a measured one from the Crystallography Open Database"}, "notes_on_the_results": {"notes": ["Elastic constants in GPa (atoms relaxed under strains of about 2%): C₁₁ = 128, C₁₂ = 57.6, C₄₄ = 32.1.", "A polycrystal, by Hill's mean: bulk modulus 81.0 GPa, shear modulus 33.3 GPa, Young's modulus 87.8 GPa, Poisson's ratio 0.32."]}, "run_times": {"this_calculation": ["Our DFT code, r²SCAN+rVV10 relaxation in a fixed cell for the elastic constants, 3 runs (3 atoms, 18×18×18 k-mesh, spin-polarised): from 8 s (1 step) to 5.0 min (3 steps) on 16 vCPUs (Intel Xeon), summing to 6.5 min."]}}